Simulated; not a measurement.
{"material": "amorphous Ti₀.₇Hf₀.₃O₂ on InGaAs₂", "family": "amorphous insulators on silicon, germanium and other cubic channels", "design": {"channel": "InGaAs2", "host": "Ti", "guest": "Hf", "share": 0.3, "nitrogen": 0}, "what": "one periodic stack of amorphous Ti₀.₇Hf₀.₃O₂ and InGaAs₂(001), with two interfaces", "formula": "Ga24Hf14In24Ti33As40O106", "method": "A stack is periodic, with two abrupt interfaces on InGaAs₂(001), and has no native oxide, interlayer, hydrogen or fixed charge. Both of the channel's faces end in Ga and In. The insulator has just enough extra anions to take the electrons of the faces' cut bonds. The channel is an unstrained, ordered cell of eight atoms, and not a random alloy. The insulator was melted and quenched between the faces by the learned potential PET-MAD, with every mass set to 25 u, under restraints that keep the channel whole, its back bonds free of anions, the anions apart and the film unpolarised. Then r²SCAN relaxed it for up to about eight steps at one k-point, with the channel's inner planes held, and lined up the two sides by the potentials at their atoms. The insulator's edges are medians over 6 cells of the glass alone, which PET-MAD quenched and r²SCAN relaxed. They are from PBE0 with 1/ε∞ of exact exchange, in one snapshot of PET-MAD's zero-point and 300 K vibrations. The channel's edges are HSE06's at r²SCAN's lattice, with the valence edge raised as spin–orbit coupling raises r²SCAN's. The code is our DFT code, but for the channel's lattice and spin–orbit shift and the glass's ε∞, which are VASP's.", "check_against_measurements": {"summary": "This method failed its check, against internal photoemission from one group on 12 channels and photoemission from seven groups on silicon. Between channels, a change in the insulator's conduction edge over the channel's valence edge was 0.68 eV off (root mean square), where 0.5 was allowed and predicting no change gives 0.70. A change of insulator was 0.69 eV off for electrons, against 0.64, and 0.87 for holes, against 0.92. Without silica, both were about twice as far off as predicting no change. Against internal photoemission, the conduction edges of insulators other than silica lay 0.5 eV too low on silicon, on average, and 0.5 eV too high on germanium. Barriers for holes were 0.7 eV too high on average, and Al₂O₃'s and HfO₂'s on silicon 0.9 to 2.3 eV too high. Nine of the alloy channels weren't compared, SiGe among them. The channel's gap, which the barrier for electrons subtracts, is unchecked, as are the density, the permittivity and the bonds.", "properties": {}}, "caveats": ["The potential feels no long-range field, and it sets where the ions near the interface end up, and so the interface's dipole. Melting eight pairs again in r²SCAN moved their mean barriers by up to 0.7 eV, and the standard errors leave that out.", "A stack has a gap if r²SCAN gives it over 0.3 eV at its one k-point. The others are averaged in, and the mean is unsound if they are the majority.", "By our own rule, a cell is partly crystallised if its cations' strongest Bragg peak is over half a perfect crystal's. Glassy ones have 0.15 to 0.4 of it, and some lie between.", "The hybrid's gaps of these glasses can miss those of real films by about 2 eV either way. Silica's is 9.9 eV against a measured 8.9 (Afanas'ev and Stesmans, 2000)."], "this_stack": {"electron_barrier_ev": 1.782, "hole_barrier_ev": 2.613, "r2scan_gap_at_one_k_point_ev": 1.529}, "mean_of_all_stacks": {"electron_barrier_ev": 1.657, "hole_barrier_ev": 2.739, "percent_with_a_gap": 100.0}, "partly_crystallised": false, "strongest_bragg_peak_of_the_cations": 0.209, "mean_atom_of_the_channel_faces": {"bonds_to_insulator_anions": 2.062, "bonds_to_insulator_cations": 0.312, "bonds_along_the_face": 0.0, "share_with_under_four_bonds": 0.0}, "largest_force_left_ev_angstrom": 0.117, "quench_ps": 13.8, "structure_from_learned_potential": {"lattice_angstrom": [[11.782, 0.0, 0.0], [0.0, 11.782, 0.0], [0.0, 0.0, 32.465]], "sites_fractional": [["Ga", 0.0169, 0.0203, 0.4476], ["In", 0.233, 0.2405, 0.4572], ["Ga", 0.0243, 0.5237, 0.4541], ["In", 0.2426, 0.7449, 0.4541], ["Ga", 0.5119, 0.018, 0.4558], ["In", 0.7285, 0.215, 0.4634], ["Ga", 0.5152, 0.5167, 0.4417], ["In", 0.7475, 0.7379, 0.4571], ["As", 0.1185, 0.3797, 0.4098], ["As", 0.387, 0.136, 0.4113], ["As", 0.1226, 0.88, 0.4078], ["As", 0.3864, 0.641, 0.4045], ["As", 0.6302, 0.3689, 0.4099], ["As", 0.8821, 0.135, 0.4079], ["As", 0.621, 0.8787, 0.4118], ["As", 0.8941, 0.6338, 0.4101], ["Ga", 0.0003, 0.256, 0.3634], ["In", 0.2591, 0.0082, 0.3635], ["Ga", 0.0035, 0.7558, 0.3625], ["In", 0.253, 0.5025, 0.3633], ["Ga", 0.504, 0.256, 0.3642], ["In", 0.7531, 0.0018, 0.3639], ["Ga", 0.5079, 0.7607, 0.3625], ["In", 0.7564, 0.5024, 0.3643], ["As", 0.1151, 0.125, 0.3175], ["As", 0.385, 0.375, 0.3175], ["As", 0.1151, 0.625, 0.3175], ["As", 0.385, 0.875, 0.3175], ["As", 0.6151, 0.125, 0.3175], ["As", 0.885, 0.375, 0.3175], ["As", 0.6151, 0.625, 0.3175], ["As", 0.885, 0.875, 0.3175], ["Ga", 0.0, 0.0, 0.2722], ["In", 0.25, 0.25, 0.2722], ["Ga", 0.0, 0.5, 0.2722], ["In", 0.25, 0.75, 0.2722], ["Ga", 0.5, 0.0, 0.2722], ["In", 0.75, 0.25, 0.2722], ["Ga", 0.5, 0.5, 0.2722], ["In", 0.75, 0.75, 0.2722], ["As", 0.1151, 0.375, 0.2268], ["As", 0.385, 0.125, 0.2268], ["As", 0.1151, 0.875, 0.2268], ["As", 0.385, 0.625, 0.2268], ["As", 0.6151, 0.375, 0.2268], ["As", 0.885, 0.125, 0.2268], ["As", 0.6151, 0.875, 0.2268], ["As", 0.885, 0.625, 0.2268], ["Ga", 0.0, 0.25, 0.1815], ["In", 0.25, 0.0, 0.1815], ["Ga", 0.0, 0.75, 0.1815], ["In", 0.25, 0.5, 0.1815], ["Ga", 0.5, 0.25, 0.1815], ["In", 0.75, 0.0, 0.1815], ["Ga", 0.5, 0.75, 0.1815], ["In", 0.75, 0.5, 0.1815], ["As", 0.1151, 0.125, 0.1361], ["As", 0.385, 0.375, 0.1361], ["As", 0.1151, 0.625, 0.1361], ["As", 0.385, 0.875, 0.1361], ["As", 0.6151, 0.125, 0.1361], ["As", 0.885, 0.375, 0.1361], ["As", 0.6151, 0.625, 0.1361], ["As", 0.885, 0.875, 0.1361], ["Ga", 0.997, 0.0035, 0.0941], ["In", 0.2484, 0.2525, 0.0905], ["Ga", 0.9998, 0.5011, 0.089], ["In", 0.2484, 0.7511, 0.0901], ["Ga", 0.5008, 0.9961, 0.0883], ["In", 0.7463, 0.253, 0.09], ["Ga", 0.5027, 0.496, 0.0922], ["In", 0.7471, 0.7517, 0.0882], ["As", 0.1185, 0.3783, 0.0431], ["As", 0.3848, 0.1284, 0.045], ["As", 0.1145, 0.89, 0.0507], ["As", 0.3806, 0.6097, 0.0482], ["As", 0.6151, 0.3797, 0.0438], ["As", 0.8853, 0.1249, 0.0474], ["As", 0.6069, 0.866, 0.0375], ["As", 0.8883, 0.6292, 0.042], ["Ga", 0.0078, 0.2415, 0.0023], ["In", 0.2256, 0.0307, 0.0032], ["Ga", 0.0093, 0.7692, 0.003], ["In", 0.2776, 0.4745, 0.9951], ["Ga", 0.4891, 0.2612, 0.9999], ["In", 0.7815, 0.9752, 0.0033], ["Ga", 0.4949, 0.7066, 0.9967], ["In", 0.732, 0.5237, 0.9985], ["O", 0.274, 0.1497, 0.5658], ["Ti", 0.1496, 0.8875, 0.7838], ["Ti", 0.0609, 0.4819, 0.7], ["O", 0.663, 0.2231, 0.8125], ["Ti", 0.873, 0.3512, 0.5249], ["Hf", 0.9223, 0.6216, 0.8618], ["Hf", 0.6441, 0.7526, 0.8191], ["O", 0.0715, 0.3068, 0.7985], ["O", 0.5247, 0.8558, 0.7353], ["O", 0.6302, 0.5545, 0.5611], ["Hf", 0.2391, 0.6219, 0.7625], ["O", 0.5237, 0.4026, 0.8059], ["O", 0.9059, 0.8664, 0.9767], ["O", 0.6103, 0.6189, 0.4706], ["O", 0.2871, 0.4374, 0.8596], ["Ti", 0.5938, 0.0597, 0.934], ["O", 0.8185, 0.6088, 0.6046], ["O", 0.7162, 0.3519, 0.519], ["O", 0.9007, 0.8413, 0.5914], ["O", 0.2027, 0.3991, 0.6934], ["Ti", 0.2208, 0.279, 0.6568], ["O", 0.6772, 0.677, 0.7627], ["Hf", 0.0052, 0.0893, 0.5315], ["O", 0.1048, 0.7412, 0.767], ["Ti", 0.244, 0.7629, 0.9402], ["Ti", 0.5285, 0.5386, 0.7704], ["O", 0.8885, 0.2085, 0.5046], ["Hf", 0.3149, 0.308, 0.9099], ["O", 0.3579, 0.938, 0.5806], ["O", 0.8357, 0.9208, 0.8713], ["O", 0.9383, 0.4541, 0.4936], ["O", 0.2466, 0.9196, 0.9554], ["O", 0.0603, 0.2544, 0.558], ["O", 0.9381, 0.728, 0.9095], ["O", 0.0035, 0.0417, 0.6639], ["O", 0.5153, 0.87, 0.8174], ["O", 0.1358, 0.7576, 0.6103], ["O", 0.9514, 0.9689, 0.4958], ["O", 0.004, 0.3356, 0.721], ["O", 0.1876, 0.6478, 0.899], ["O", 0.9773, 0.4791, 0.6559], ["O", 0.6155, 0.7507, 0.6778], ["Hf", 0.6393, 0.6177, 0.9071], ["O", 0.6307, 0.4739, 0.8742], ["Hf", 0.6989, 0.822, 0.7239], ["O", 0.533, 0.8042, 0.5413], ["O", 0.271, 0.6795, 0.8167], ["O", 0.1104, 0.0012, 0.5797], ["Ti", 0.1565, 0.5089, 0.8876], ["O", 0.117, 0.6362, 0.698], ["O", 0.7165, 0.7623, 0.9341], ["Ti", 0.9844, 0.2076, 0.691], ["O", 0.4069, 0.9415, 0.4888], ["O", 0.287, 0.1309, 0.65], ["Ti", 0.3724, 0.383, 0.8151], ["O", 0.7472, 0.6711, 0.8597], ["O", 0.5019, 0.6532, 0.8051], ["O", 0.5013, 0.084, 0.7875], ["O", 0.3915, 0.3475, 0.9682], ["Ti", 0.7799, 0.5618, 0.737], ["O", 0.16, 0.1882, 0.7129], ["O", 0.2558, 0.3347, 0.5121], ["O", 0.9401, 0.5461, 0.7466], ["O", 0.1808, 0.0262, 0.8851], ["O", 0.9639, 0.1164, 0.9077], ["O", 0.8844, 0.371, 0.5823], ["Ti", 0.2306, 0.0403, 0.6998], ["O", 0.0617, 0.5362, 0.833], ["O", 0.6729, 0.3795, 0.612], ["O", 0.0786, 0.2424, 0.6403], ["Hf", 0.8122, 0.4643, 0.6342], ["O", 0.9233, 0.7451, 0.8201], ["O", 0.3631, 0.5028, 0.775], ["Hf", 0.3902, 0.7709, 0.8421], ["O", 0.1308, 0.9715, 0.7367], ["O", 0.2984, 0.2852, 0.7798], ["Ti", 0.84, 0.8363, 0.923], ["Ti", 0.5815, 0.6618, 0.5261], ["O", 0.7868, 0.9469, 0.6961], ["Ti", 0.1654, 0.3134, 0.7547], ["Hf", 0.7991, 0.1767, 0.7796], ["Ti", 0.1179, 0.1372, 0.9145], ["O", 0.0485, 0.9359, 0.8193], ["O", 0.8729, 0.2608, 0.6563], ["O", 0.406, 0.4406, 0.4707], ["Hf", 0.2259, 0.7515, 0.6638], ["O", 0.3024, 0.1475, 0.9316], ["O", 0.5895, 0.6052, 0.9701], ["Ti", 0.9874, 0.44, 0.7958], ["O", 0.3739, 0.7122, 0.9609], ["Hf", 0.8171, 0.1036, 0.8823], ["Ti", 0.2582, 0.0337, 0.6018], ["Ti", 0.512, 0.1413, 0.8407], ["Ti", 0.1496, 0.6551, 0.5385], ["O", 0.4157, 0.0436, 0.8628], ["Ti", 0.3667, 0.4706, 0.523], ["O", 0.0094, 0.8272, 0.6814], ["O", 0.9971, 0.6597, 0.5472], ["O", 0.2226, 0.4475, 0.9358], ["O", 0.4635, 0.3872, 0.5547], ["O", 0.861, 0.0821, 0.8219], ["Ti", 0.4728, 0.7215, 0.6953], ["O", 0.1295, 0.62, 0.4802], ["O", 0.1139, 0.1195, 0.4806], ["O", 0.6141, 0.1021, 0.4829], ["O", 0.2548, 0.773, 0.5201], ["O", 0.8073, 0.2877, 0.8815], ["O", 0.1332, 0.7163, 0.9761], ["O", 0.6872, 0.4739, 0.7722], ["O", 0.7498, 0.0109, 0.9394], ["Ti", 0.4416, 0.9511, 0.7711], ["O", 0.8552, 0.3235, 0.7874], ["O", 0.9037, 0.1197, 0.7312], ["O", 0.2638, 0.3489, 0.6108], ["Hf", 0.033, 0.8941, 0.6215], ["O", 0.751, 0.4942, 0.6903], ["O", 0.5296, 0.7145, 0.8768], ["Ti", 0.9475, 0.2392, 0.6052], ["O", 0.3811, 0.7184, 0.6485], ["O", 0.7551, 0.7242, 0.5222], ["O", 0.8551, 0.4858, 0.8313], ["O", 0.9944, 0.4847, 0.9032], ["O", 0.7771, 0.5001, 0.9364], ["O", 0.7397, 0.8765, 0.7899], ["O", 0.5836, 0.1815, 0.9663], ["O", 0.4974, 0.582, 0.7171], ["O", 0.936, 0.8693, 0.7533], ["Ti", 0.3245, 0.996, 0.9069], ["O", 0.8335, 0.7063, 0.7128], ["Ti", 0.8774, 0.389, 0.9196], ["Ti", 0.2122, 0.2879, 0.562], ["O", 0.4737, 0.9756, 0.9385], ["Ti", 0.8934, 0.8913, 0.8161], ["O", 0.9179, 0.3171, 0.9651], ["O", 0.6305, 0.1059, 0.8802], ["O", 0.4338, 0.6111, 0.5233], ["O", 0.1536, 0.274, 0.8936], ["O", 0.1066, 0.1431, 0.9755], ["Ti", 0.3919, 0.8574, 0.5337], ["Hf", 0.7034, 0.3895, 0.8292], ["O", 0.3122, 0.7331, 0.7224], ["O", 0.1348, 0.4767, 0.7602], ["O", 0.2257, 0.532, 0.551], ["O", 0.2146, 0.9262, 0.6554], ["Ti", 0.9847, 0.731, 0.7261], ["O", 0.3559, 0.0142, 0.7253], ["O", 0.4252, 0.2674, 0.8594], ["Ti", 0.6166, 0.4036, 0.5625], ["Ti", 0.8608, 0.7093, 0.5657], ["Ti", 0.9313, 0.9689, 0.7082], ["O", 0.9033, 0.1123, 0.5826], ["O", 0.312, 0.8372, 0.8897], ["O", 0.3054, 0.8994, 0.798]]}, "structure_after_r2scan": {"lattice_angstrom": [[11.782, 0.0, 0.0], [0.0, 11.782, 0.0], [0.0, 0.0, 32.465]], "sites_fractional": [["Ga", 0.0105, 0.0147, 0.4477], ["In", 0.2293, 0.2264, 0.4553], ["Ga", 0.0171, 0.5097, 0.45], ["In", 0.2424, 0.7397, 0.4519], ["Ga", 0.5075, 0.0103, 0.455], ["In", 0.724, 0.2097, 0.4656], ["Ga", 0.5126, 0.5086, 0.4396], ["In", 0.7414, 0.731, 0.4578], ["As", 0.1162, 0.3685, 0.4081], ["As", 0.3865, 0.1308, 0.4101], ["As", 0.118, 0.8754, 0.4079], ["As", 0.3849, 0.6361, 0.4035], ["As", 0.6305, 0.3622, 0.4097], ["As", 0.8777, 0.1327, 0.4086], ["As", 0.6186, 0.8722, 0.4119], ["As", 0.889, 0.6307, 0.4097], ["Ga", 0.9958, 0.2498, 0.3626], ["In", 0.2555, 0.004, 0.3635], ["Ga", 0.0008, 0.7525, 0.3622], ["In", 0.2493, 0.4978, 0.3631], ["Ga", 0.503, 0.254, 0.3636], ["In", 0.7505, 0.9991, 0.3643], ["Ga", 0.5059, 0.7581, 0.362], ["In", 0.7532, 0.4989, 0.3641], ["As", 0.1151, 0.125, 0.3175], ["As", 0.385, 0.375, 0.3175], ["As", 0.1151, 0.625, 0.3175], ["As", 0.385, 0.875, 0.3175], ["As", 0.6151, 0.125, 0.3175], ["As", 0.885, 0.375, 0.3175], ["As", 0.6151, 0.625, 0.3175], ["As", 0.885, 0.875, 0.3175], ["Ga", 0.0, 0.0, 0.2722], ["In", 0.25, 0.25, 0.2722], ["Ga", 0.0, 0.5, 0.2722], ["In", 0.25, 0.75, 0.2722], ["Ga", 0.5, 0.0, 0.2722], ["In", 0.75, 0.25, 0.2722], ["Ga", 0.5, 0.5, 0.2722], ["In", 0.75, 0.75, 0.2722], ["As", 0.1151, 0.375, 0.2268], ["As", 0.385, 0.125, 0.2268], ["As", 0.1151, 0.875, 0.2268], ["As", 0.385, 0.625, 0.2268], ["As", 0.6151, 0.375, 0.2268], ["As", 0.885, 0.125, 0.2268], ["As", 0.6151, 0.875, 0.2268], ["As", 0.885, 0.625, 0.2268], ["Ga", 0.0, 0.25, 0.1815], ["In", 0.25, 0.0, 0.1815], ["Ga", 0.0, 0.75, 0.1815], ["In", 0.25, 0.5, 0.1815], ["Ga", 0.5, 0.25, 0.1815], ["In", 0.75, 0.0, 0.1815], ["Ga", 0.5, 0.75, 0.1815], ["In", 0.75, 0.5, 0.1815], ["As", 0.1151, 0.125, 0.1361], ["As", 0.385, 0.375, 0.1361], ["As", 0.1151, 0.625, 0.1361], ["As", 0.385, 0.875, 0.1361], ["As", 0.6151, 0.125, 0.1361], ["As", 0.885, 0.375, 0.1361], ["As", 0.6151, 0.625, 0.1361], ["As", 0.885, 0.875, 0.1361], ["Ga", 0.9981, 0.0026, 0.0937], ["In", 0.2479, 0.2525, 0.0903], ["Ga", 0.9998, 0.5, 0.0893], ["In", 0.2486, 0.7513, 0.0904], ["Ga", 0.5017, 0.995, 0.0886], ["In", 0.7467, 0.253, 0.0901], ["Ga", 0.5031, 0.4958, 0.0918], ["In", 0.7467, 0.751, 0.0881], ["As", 0.1165, 0.3777, 0.0428], ["As", 0.3862, 0.1275, 0.0456], ["As", 0.1179, 0.8908, 0.05], ["As", 0.3779, 0.6086, 0.0482], ["As", 0.6161, 0.3797, 0.0431], ["As", 0.8847, 0.1232, 0.0478], ["As", 0.6027, 0.863, 0.0376], ["As", 0.888, 0.627, 0.0423], ["Ga", 0.0043, 0.2397, 0.0025], ["In", 0.2307, 0.0311, 0.0015], ["Ga", 0.0096, 0.7671, 0.0047], ["In", 0.2749, 0.4749, 0.9951], ["Ga", 0.4875, 0.2616, 0.0004], ["In", 0.7747, 0.9756, 0.005], ["Ga", 0.4896, 0.702, 0.9953], ["In", 0.7325, 0.5236, 0.9973], ["O", 0.2364, 0.1535, 0.5671], ["Ti", 0.1465, 0.8831, 0.7824], ["Ti", 0.0499, 0.4727, 0.6999], ["O", 0.655, 0.2183, 0.8129], ["Ti", 0.8834, 0.3375, 0.5256], ["Hf", 0.92, 0.6157, 0.8654], ["Hf", 0.6463, 0.7499, 0.8183], ["O", 0.0573, 0.2987, 0.7992], ["O", 0.521, 0.8472, 0.7291], ["O", 0.6268, 0.5422, 0.5588], ["Hf", 0.2263, 0.6142, 0.7636], ["O", 0.515, 0.3911, 0.8046], ["O", 0.8999, 0.8635, 0.9801], ["O", 0.604, 0.6116, 0.47], ["O", 0.2883, 0.4322, 0.8599], ["Ti", 0.5852, 0.0572, 0.9336], ["O", 0.8124, 0.6043, 0.6033], ["O", 0.7209, 0.3369, 0.5196], ["O", 0.8908, 0.8328, 0.5909], ["O", 0.19, 0.3914, 0.6929], ["Ti", 0.2085, 0.2742, 0.6552], ["O", 0.6933, 0.6967, 0.7607], ["Hf", 0.0024, 0.0821, 0.5314], ["O", 0.0976, 0.7376, 0.7669], ["Ti", 0.2397, 0.755, 0.9392], ["Ti", 0.5099, 0.5266, 0.7696], ["O", 0.8857, 0.1963, 0.5027], ["Hf", 0.3171, 0.303, 0.9108], ["O", 0.3447, 0.9427, 0.5767], ["O", 0.8622, 0.9269, 0.8813], ["O", 0.9405, 0.4411, 0.4925], ["O", 0.2471, 0.9112, 0.9553], ["O", 0.0375, 0.2654, 0.5538], ["O", 0.9286, 0.7077, 0.9172], ["O", 0.9926, 0.0347, 0.6661], ["O", 0.5133, 0.8621, 0.8116], ["O", 0.1177, 0.7512, 0.6154], ["O", 0.948, 0.9615, 0.4965], ["O", 0.9916, 0.3277, 0.7211], ["O", 0.1757, 0.6427, 0.8984], ["O", 0.964, 0.4692, 0.656], ["O", 0.6007, 0.7337, 0.6693], ["Hf", 0.6358, 0.6183, 0.9063], ["O", 0.6217, 0.4741, 0.8735], ["Hf", 0.6895, 0.805, 0.7114], ["O", 0.5162, 0.791, 0.5406], ["O", 0.2689, 0.6713, 0.8166], ["O", 0.098, 0.9888, 0.58], ["Ti", 0.1533, 0.5009, 0.8878], ["O", 0.1063, 0.6266, 0.6995], ["O", 0.706, 0.768, 0.9332], ["Ti", 0.9725, 0.1968, 0.6919], ["O", 0.3985, 0.9298, 0.4858], ["O", 0.2753, 0.1278, 0.6493], ["Ti", 0.3639, 0.3699, 0.8155], ["O", 0.748, 0.6684, 0.86], ["O", 0.5002, 0.6481, 0.8006], ["O", 0.4955, 0.075, 0.7857], ["O", 0.3887, 0.3473, 0.969], ["Ti", 0.7709, 0.5587, 0.7363], ["O", 0.1475, 0.1811, 0.7127], ["O", 0.2558, 0.3159, 0.51], ["O", 0.9278, 0.5447, 0.7483], ["O", 0.1742, 0.0209, 0.8874], ["O", 0.9617, 0.1357, 0.912], ["O", 0.8711, 0.3668, 0.5838], ["Ti", 0.2196, 0.0358, 0.6987], ["O", 0.0572, 0.5282, 0.8337], ["O", 0.6632, 0.3731, 0.6123], ["O", 0.0651, 0.2343, 0.6394], ["Hf", 0.7989, 0.4626, 0.6342], ["O", 0.942, 0.7494, 0.8301], ["O", 0.3502, 0.4913, 0.7747], ["Hf", 0.3879, 0.7681, 0.8394], ["O", 0.1189, 0.9601, 0.7344], ["O", 0.2843, 0.2751, 0.7806], ["Ti", 0.841, 0.8263, 0.9272], ["Ti", 0.5698, 0.6489, 0.5253], ["O", 0.7817, 0.938, 0.6937], ["Ti", 0.1516, 0.3046, 0.7554], ["Hf", 0.7961, 0.1708, 0.7837], ["Ti", 0.1171, 0.1388, 0.9154], ["O", 0.0484, 0.9466, 0.815], ["O", 0.859, 0.2472, 0.6576], ["O", 0.4046, 0.4251, 0.4671], ["Hf", 0.2092, 0.7483, 0.6665], ["O", 0.3016, 0.1425, 0.9319], ["O", 0.5875, 0.6028, 0.9692], ["Ti", 0.9773, 0.4349, 0.7976], ["O", 0.369, 0.6981, 0.9585], ["Hf", 0.8155, 0.1056, 0.8879], ["Ti", 0.2425, 0.0308, 0.6011], ["Ti", 0.5094, 0.131, 0.8396], ["Ti", 0.1453, 0.6316, 0.5311], ["O", 0.4148, 0.0318, 0.8625], ["Ti", 0.3661, 0.4479, 0.5193], ["O", 0.0037, 0.8216, 0.6835], ["O", 0.9983, 0.6513, 0.5449], ["O", 0.2227, 0.4447, 0.9355], ["O", 0.4659, 0.368, 0.5507], ["O", 0.8603, 0.0864, 0.828], ["Ti", 0.4592, 0.7116, 0.6931], ["O", 0.1274, 0.6061, 0.4745], ["O", 0.1106, 0.1102, 0.4802], ["O", 0.608, 0.0945, 0.4828], ["O", 0.2494, 0.7567, 0.5188], ["O", 0.7961, 0.2867, 0.8836], ["O", 0.1308, 0.7127, 0.9761], ["O", 0.6755, 0.4879, 0.7753], ["O", 0.7424, 0.0192, 0.9426], ["Ti", 0.4384, 0.9427, 0.7676], ["O", 0.8419, 0.323, 0.7878], ["O", 0.8951, 0.1099, 0.7342], ["O", 0.2468, 0.349, 0.6099], ["Hf", 0.0194, 0.8871, 0.6229], ["O", 0.7384, 0.4821, 0.6914], ["O", 0.5296, 0.7135, 0.873], ["Ti", 0.9317, 0.2347, 0.6069], ["O", 0.3621, 0.7123, 0.6484], ["O", 0.7508, 0.7157, 0.5222], ["O", 0.8495, 0.4822, 0.8335], ["O", 0.9927, 0.4741, 0.904], ["O", 0.775, 0.502, 0.9346], ["O", 0.7475, 0.8829, 0.8076], ["O", 0.5719, 0.1829, 0.9633], ["O", 0.4929, 0.5755, 0.7158], ["O", 0.9146, 0.8498, 0.7536], ["Ti", 0.3201, 0.987, 0.9068], ["O", 0.8275, 0.6901, 0.7034], ["Ti", 0.8719, 0.3846, 0.9209], ["Ti", 0.1903, 0.2985, 0.5598], ["O", 0.467, 0.9697, 0.9396], ["Ti", 0.8966, 0.8928, 0.8255], ["O", 0.9069, 0.3196, 0.9686], ["O", 0.6271, 0.0976, 0.8796], ["O", 0.4264, 0.5922, 0.5214], ["O", 0.1569, 0.273, 0.8931], ["O", 0.1083, 0.1447, 0.976], ["Ti", 0.3796, 0.852, 0.5322], ["Hf", 0.6941, 0.3882, 0.8292], ["O", 0.305, 0.7221, 0.7239], ["O", 0.122, 0.4671, 0.7604], ["O", 0.2146, 0.5029, 0.5457], ["O", 0.2042, 0.9242, 0.6544], ["Ti", 0.9712, 0.722, 0.7264], ["O", 0.3455, 0.0074, 0.7238], ["O", 0.4201, 0.2559, 0.8587], ["Ti", 0.6172, 0.3904, 0.5609], ["Ti", 0.8588, 0.7017, 0.5641], ["Ti", 0.9234, 0.9596, 0.7113], ["O", 0.8991, 0.107, 0.5824], ["O", 0.309, 0.8301, 0.8882], ["O", 0.3041, 0.8918, 0.7962]]}, "definitions": "The barrier for holes is the channel's valence edge less the insulator's, and that for electrons is the insulator's conduction edge less the channel's. By our own rule, the glass's valence edge passes over one filled level for every 20 anions, which in oxides usually puts it 0.2 to 0.7 eV under the highest, and with nitrogen can put it further. Its conduction edge passes over up to as many empty levels that are spread over fewer than ten atoms.", "run_times": ["r²SCAN and HSE06 on the channel's crystal in our DFT code (8 atoms): 279 s on 16 vCPUs (AMD EPYC).", "melt, quench and vibrations of the glass with PET-MAD, 6 runs (102 atoms): 1,561 to 2,541 s each on 4 vCPUs (AMD EPYC).", "r²SCAN relaxation of the glass in our DFT code, 6 runs (102 atoms): 176 to 588 s each on 16 vCPUs (AMD EPYC).", "levels of the glass in our DFT code, once with HSE06 and twice with dielectric-dependent PBE0, 6 runs (102 atoms): 340 to 670 s each on 16 vCPUs (AMD EPYC).", "melt and quench of the insulator on the channel with PET-MAD, 10 runs (241 atoms): 1,043 to 1,632 s each on 16 vCPUs (AMD EPYC).", "r²SCAN relaxation of the stack in our DFT code, 10 runs (241 atoms): 284 to 987 s each on 16 vCPUs (AMD EPYC, Intel Xeon)."]}